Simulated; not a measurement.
{"material": "amorphous Zn₃₅In₃₃Ga₃₂ oxide", "nominal_atomic_percent": {"Ga": 13.76, "In": 14.19, "O": 56.99, "Zn": 15.05}, "how_its_cells_were_made": "The learned potential PET-MAD-S 1.6 cooled 6 melts of about 100 atoms (starting temperature 2900 to 3600 K) at 64 to 220 K/ps, with its pressure corrected to DFT's, to 45% of their starting temperature, and then to 300 K in a few ps. VASP, in r²SCAN+rVV10 without spin, then relaxed each glass's atoms and volume at 0 K. Springs kept the hot anions from pairing. So fast a quench leaves more disorder than a real glass has, and the composition may really crystallise or unmix.", "cell": "Number 5 of 6. One cell's values scatter about the glass's.", "atoms_in_the_cell": {"Ga": 14, "In": 14, "O": 57, "Zn": 15}, "structure": {"method": "A learned potential's quench, last relaxed in r²SCAN+rVV10 by our DFT code.", "cubic_cell_side_angstrom": 10.777, "positions_angstrom": {"Ga": [[7.65, 8.9, 8.21], [10.68, 3.74, 7.88], [5.08, 1.97, 9.6], [7.92, 4.76, 6.57], [1.63, 5.7, 2.33], [3.54, 3.29, 3.27], [0.05, 6.47, 10.65], [1.02, 8.06, 5.48], [7.79, 2.82, 3.78], [8.61, 1.41, 7.01], [10.13, 7.65, 8.02], [8.62, 7.5, 5.14], [0.16, 1.75, 2.82], [0.91, 1.64, 5.83]], "In": [[5.1, 0.4, 2.99], [10.5, 1.61, 10.34], [6.06, 5.48, 3.46], [5.16, 4.98, 8.58], [2.67, 7.08, 8.69], [5.69, 2.59, 6.11], [6.55, 10.26, 5.73], [6.79, 8.63, 2.78], [10.71, 4.71, 4.59], [8.12, 3.72, 9.49], [3.05, 5.2, 5.54], [4.8, 9.22, 9.1], [7.37, 6.86, 0.15], [2.74, 0.91, 0.62]], "O": [[7.55, 1.48, 5.32], [0.6, 3.46, 6.16], [8.46, 8.14, 1.6], [3.74, 1.76, 2.36], [4.45, 6.46, 4.63], [7.64, 10.69, 7.6], [7.98, 9.4, 4.51], [9.33, 3.16, 0.27], [4.71, 2.91, 8.02], [0.32, 8.07, 0.82], [9.19, 8.51, 9.33], [9.71, 2.99, 3.52], [6.58, 5.0, 10.15], [10.57, 10.7, 2.91], [4.01, 3.43, 5.07], [3.73, 5.58, 9.98], [5.91, 8.77, 7.09], [8.61, 7.8, 6.96], [4.38, 0.31, 9.73], [1.54, 1.56, 4.12], [6.18, 10.19, 1.51], [0.64, 6.65, 8.9], [1.29, 5.31, 0.59], [6.86, 4.01, 4.97], [1.27, 6.25, 5.49], [4.67, 4.39, 2.25], [1.01, 2.04, 1.23], [10.57, 5.78, 2.76], [6.56, 8.27, 9.61], [9.07, 0.3, 0.24], [2.02, 4.38, 3.54], [0.53, 8.75, 7.12], [2.35, 9.16, 4.8], [2.84, 10.08, 1.94], [4.85, 0.69, 5.55], [7.47, 3.04, 7.45], [6.72, 1.83, 2.63], [10.27, 8.2, 4.42], [7.56, 4.36, 2.41], [2.14, 0.88, 6.98], [5.16, 9.33, 4.0], [3.47, 2.59, 10.35], [10.1, 0.73, 6.0], [2.81, 7.1, 2.26], [6.48, 5.72, 7.17], [6.6, 2.29, 10.53], [3.74, 6.0, 7.31], [5.89, 6.93, 1.7], [1.35, 3.5, 8.91], [1.4, 0.44, 9.71], [9.07, 5.63, 5.37], [9.28, 4.91, 8.01], [7.0, 7.1, 4.37], [3.15, 9.05, 7.75], [3.44, 8.15, 10.36], [9.16, 5.83, 0.08], [9.76, 2.14, 8.36]], "Zn": [[9.34, 4.52, 1.62], [5.61, 7.11, 6.12], [10.08, 7.7, 2.55], [2.18, 8.58, 0.98], [7.41, 0.8, 0.95], [6.16, 3.48, 1.28], [3.43, 10.28, 6.16], [9.6, 10.37, 4.52], [9.51, 9.29, 0.33], [3.72, 8.05, 3.74], [2.42, 4.18, 10.38], [1.7, 10.44, 3.44], [4.23, 6.57, 0.81], [2.54, 2.01, 8.52], [1.48, 10.1, 8.17]]}}, "density": {"method": "The volume that VASP's r²SCAN+rVV10 gave after the learned potential's quench.", "known_error": "It was 4% from the measured density (root mean square) in 45 oxide glasses and dense films.", "g_per_cm3": 5.94}, "thermal_conductivity": {"method": "Calculated by the harmonic theory of Allen and Feldman, in r²SCAN+rVV10 without spin, by our plane-wave PAW DFT code. That relaxed the cell's atoms again at its volume, to 0.003 eV/Å, and found its force constants by perturbation theory, at 500 eV and Γ. They were interpolated to 4×4×4 wavevectors, with the long-ranged forces of the Born charges. A mode's diffusivity sums its couplings to the others by the heat flux, and we gave that sum's delta function a Gaussian's standard deviation of 0.98 meV, which is four spacings of the lower half of the modes. The modes have Bose–Einstein statistics, and the structure is frozen at every temperature. Anharmonicity, the long free paths of sound waves, any electrons' heat and a film's interfaces are left out.", "known_error": "It usually reads low, and it failed its check on films. For about 55 bulk oxide glasses at room temperature, it gave a median 0.8 of the measured value, and 0.65 to 1.1 for eight in ten. About a quarter of those were measured as diffusivities, which we multiplied by our own heat capacities. For 19 oxide and nitride films the median was 0.8 too, but that range was 0.5 to 1.6, and it predicted the changes between one laboratory's films no better than assuming none. In–Zn and In–Ga–Zn oxides read 0.45 to 0.75, and no oxide of Hf or Zr could be checked. Other temperatures are nearly unchecked, and the cold values can be much lower still, as Si₃N₄'s was at 100 K.", "cautions": ["Some of these results are doubtful; see the notes after them."], "at_300_k_w_per_m_k": 0.764, "along_x_y_and_z_at_300_k_w_per_m_k": [0.757, 0.748, 0.787], "by_temperature_w_per_m_k": {"100 K": 0.453, "150 K": 0.582, "200 K": 0.667, "250 K": 0.724, "300 K": 0.764, "400 K": 0.812, "500 K": 0.837, "600 K": 0.853}, "notes_on_the_results": {"cautions": ["In this cell, the Bragg reflections are near or over our limit for a glass, so there may be some crystalline order."]}}, "dielectric_response": {"method": "Perturbation theory in r²SCAN+rVV10 by our DFT code, on a shifted 2×2×2 mesh, with the ions' part from the harmonic modes at Γ. One soft mode can dominate that part in a cell.", "known_error": "These weren't themselves checked against measurements. In 356 oxide cells both constants were a median 2% above those of a method in VASP, whose static constant erred by about 25% against measured oxides. That one was 1.6 to 1.8 times too high for five of nine films with much La or Zr, and only 0.4 to 0.6 of the four highest measured constants, those of Nb₂O₅, SrTa₂O₆, LaLuO₃ and a bismuth borate.", "electronic_dielectric_constant": 4.07, "static_dielectric_constant": 15.2, "mean_born_charges_e": {"Ga": 2.87, "In": 3.19, "O": -2.05, "Zn": 2.14}}, "notes_on_the_results": {"remarks": ["1 of the 6 melts showed Bragg peaks at first, and ended amorphous only when cooled again, faster."]}, "run_times": ["r²SCAN+rVV10 relaxation, perturbation theory with a field and Allen–Feldman sums in our DFT code (100 atoms): 689 s on 16 vCPUs (AMD EPYC)."]}